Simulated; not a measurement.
{"formula": "Th2PON", "space_group": "P3m1", "property": "electric field gradients and quadrupole couplings", "method": {"name": "r²SCAN", "program": "dft", "known_error": "In our tests on 74 crystals, 83 quadrupole couplings of various elements lay typically 10% from the measured ones, and within 25% four times in five, though small ones can be far off."}, "notes": ["The gradients are for atoms at rest. Vzz is the tensor's principal value of largest size. A coupling is the size of eQVzz/h, for the isotope's tabulated quadrupole moment Q (Stone, IAEA, INDC(NDS)-0833, 2021). A site's number counts its element's sites in the structure's order.", "Spin–orbit coupling is left out, which can move the gradients at and beside Th. In our tests it moved some heavy elements' by next to nothing, and Bi's in Bi₂Se₃ by over half.", "We haven't compared a gradient at Th1 and Th2 with measurement, so the known error doesn't cover it.", "The remaining notes are on the crystal's structure and ground state.", "The gap in r²SCAN is typically 20 to 30% too narrow, by our tests."], "values": {"sites": {"Th1": {"Vzz_1e21_V_per_m2": 6.57, "asymmetry": 0.0, "isotope": "229Th", "quadrupole_coupling_size_MHz": 494, "highest_NQR_line_MHz": 148}, "Th2": {"Vzz_1e21_V_per_m2": -6.87, "asymmetry": 0.0, "isotope": "229Th", "quadrupole_coupling_size_MHz": 516, "highest_NQR_line_MHz": 155}, "P": {"Vzz_1e21_V_per_m2": 0.93, "asymmetry": 0.0}, "O": {"Vzz_1e21_V_per_m2": -1.13, "asymmetry": 0.0, "isotope": "17O", "quadrupole_coupling_size_MHz": 0.702, "highest_NQR_line_MHz": 0.211}, "N": {"Vzz_1e21_V_per_m2": -1.34, "asymmetry": 0.0, "Vzz_axis": "along c (towards a neighbouring Th)", "isotope": "14N", "quadrupole_coupling_size_MHz": 0.661, "highest_NQR_line_MHz": 0.495}}}, "structure": {"cell": {"a": 4.034, "c": 6.865}, "sites": [["Th", "1a", 0, 0, 0], ["Th", "1b", "1/3", "2/3", 0.4452], ["P", "1c", "2/3", "1/3", 0.714], ["O", "1a", 0, 0, 0.3533], ["N", "1b", "1/3", "2/3", 0.1027]], "relaxed_in": "r²SCAN", "starting_structure": "a calculated one from the Materials Project"}, "ground_state": {"method": "r²SCAN", "program": "dft", "energy_above_hull_meV_per_atom": 0, "magnetic_order": "none"}, "notes_on_the_results": {"notes": ["By Löwdin's projections, N's p orbital along the axis of Vzz holds 1.39 electrons, and the two across it 1.36 each on average. These counts move charge from anions to cations, so they compare only between sites with like neighbours, and to about 0.03 electron. In our tests an imbalance of under 0.2 electron followed the gradient poorly."]}, "run_times": {"this_property": ["r²SCAN single point with electric field gradients (5 atoms, 450 k-points): 8 s on 4 vCPUs (AMD EPYC).", "r²SCAN single point (5 atoms, 450 k-points): 8 s on 4 vCPUs (AMD EPYC).", "Together these used 64 vCPU-seconds."]}}